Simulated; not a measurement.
{"formula": "Rb3Bi(AsO4)2", "space_group": "P-3m1", "property": "relaxed structure and formation energy", "method": {"name": "r²SCAN", "program": "dft", "known_error": "On oxides and halides in our tests, it missed measured formation enthalpies by 0.07 eV per atom and volumes by 1% on average. Its competing phases and elements may have used any of our builds. Put on one zero, their energies agreed within 0.13 meV per atom in nine of ten, but about one magnetic run in fifty ended in another state."}, "notes": ["A learned potential took the relaxation's first steps, and DFT finished it. No distortion of lower symmetry was looked for, except any that an order of spins or orbitals brings, so the crystal may be unstable against one.", "The values with spin–orbit coupling rest on a further run, with no atom moved. All the others leave it out. In our tests on four compounds of Pb, formation energies lay 0.12 eV per atom below measured enthalpies on average without the coupling, and 0.03 below with it.", "The hull is built from a list of measured and predicted phases of these elements, in the same method. Most of those were relaxed by a learned potential and then loosely by DFT, which in a few left the potential's cell as it was.", "Without spin–orbit coupling, which lowers free atoms of Tl, Pb, Bi and Po, the cohesive energy is too high.", "A label such as Rb1 counts that element's sites, in the structure's order.", "Our list of phases has no other structure of this formula, so none was compared.", "With spin–orbit coupling a gap in r²SCAN is usually too narrow, so it needn't be nearer the real one than the gap without."], "structure": {"cell": {"a": 6.001, "c": 7.969}, "sites": [["Rb", "1a", 0, 0, 0], ["Rb", "2d", "1/3", "2/3", 0.2948], ["Bi", "1b", 0, 0, 0.5], ["As", "2d", "1/3", "2/3", 0.7523], ["O", "2d", "1/3", "2/3", 0.9591], ["O", "6i", 0.1798, 0.8202, 0.6744]], "relaxed_in": "r²SCAN", "before_relaxation": {"source": "a calculated one from the Alexandria database", "space_group": "P-3m1", "cell": {"a": 6.069, "c": 8.237}, "sites": [["Rb", "1a", 0, 0, 0], ["Rb", "2d", "1/3", "2/3", 0.2793], ["Bi", "1b", 0, 0, 0.5], ["As", "2d", "1/3", "2/3", 0.7462], ["O", "2d", "1/3", "2/3", 0.9503], ["O", "6i", 0.1776, 0.8224, 0.6727]]}}, "values": {"formation_energy_eV_per_atom": -1.692, "energy_above_hull_meV_per_atom": 18, "cohesive_energy_eV_per_atom": 4.05, "band_gap_eV": 3.18, "gap_is_direct": false, "least_direct_gap_eV": 3.51, "density_g_per_cm3": 4.97, "volume_Å3_per_atom": 17.75, "magnetic_order": "none", "formation_energy_with_spin_orbit_eV_per_atom": -1.65, "band_gap_with_spin_orbit_eV": 2.69, "least_direct_gap_with_spin_orbit_eV": 3.03, "dimensions_of_bonding": 3, "is_polar": false, "nearest_neighbours_Å": {"As–O": 1.65, "Bi–O": 2.33, "Rb–O": 2.68}, "neighbours": {"Rb1": "12 O (6 at 3.20 and 6 at 3.48 Å)", "Rb2": "10 O (1 at 2.68, 6 at 3.01 and 3 at 3.42 Å) [3 more O at 4.01 Å]", "Bi": "6 O at 2.33 Å [BiO₆ octahedron]", "As": "4 O (1 at 1.65 and 3 at 1.71 Å) [AsO₄ tetrahedron]", "O1": "1 As at 1.65 Å and 4 Rb (1 at 2.68 and 3 at 3.48 Å)", "O2": "1 As at 1.71 Å, 1 Bi at 2.33 Å (As–O–Bi 165°) and 4 Rb (2 at 3.01, 1 at 3.20 and 1 at 3.42 Å)"}, "shortest_distances_of_other_pairs_Å": {"Rb–As": 3.48, "Rb–Bi": 3.83}, "lowest_mixture_of_other_formulas": [{"formula": "Rb3Bi2(AsO4)3", "space_group": "C2/c", "share_of_atoms": 0.714, "formation_energy_eV_per_atom": -1.651, "structure_is_by_analogy": true}, {"formula": "Rb3AsO4", "space_group": "Pnma", "share_of_atoms": 0.286, "formation_energy_eV_per_atom": -1.857, "structure_is_by_analogy": true}], "energy_above_that_mixture_meV_per_atom": 18}, "notes_on_the_results": {"notes": ["Through its 6 O, Bi shares corners with 6 As. Through its 4 O, As shares corners with 3 Bi. That count leaves out Rb.", "The formation energy is relative to bcc Rb, rhombohedral Bi, black As (not its usual form) and O₂ molecules.", "No moments survive from a start with parallel spins.", "The band gap is indirect, from H to A. The least direct gap lies at A.", "Without spin–orbit coupling, a wide gap in r²SCAN of an oxide of Bi is typically within about 10% of the measured edge of absorption."]}, "run_times": {"relaxation_and_ground_state": ["The learned potential PET-MAD, first guess at the structure, which DFT may not use (14 atoms): 11 s on 4 vCPUs (Intel Xeon).", "r²SCAN single point, 3 runs (14 atoms): from 11 s (36 k-points) to 17 s (36 k-points, spin-polarised) on 4 vCPUs (Intel Xeon), summing to 41 s.", "r²SCAN relaxation (14 atoms, 36 k-points, 6 steps): 14 s on 4 vCPUs (Intel Xeon).", "r²SCAN single point with band energies, 2 runs (14 atoms, 36 k-points): 13 s (bands at 11 k-points) and 23 s (bands at 39 k-points) on 4 vCPUs (Intel Xeon).", "r²SCAN+SOC single point with band energies, 2 runs (14 atoms, 36 k-points): 7 s (bands at 9 k-points) and 24 s (with a search for the band edges over many further k-points) on 16 vCPUs (Intel Xeon).", "Together these used 15 vCPU-minutes."]}}